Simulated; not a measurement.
{"material": "amorphous Ta₆₀Pb₂₇Bi₁₃ oxide", "family": "optical oxide films and glasses", "design": {"base": "Ta", "second": "Bi", "second_percent": 13, "third": "Pb", "third_percent": 27, "fourth": null, "fourth_percent": 0}, "nominal_atomic_percent": {"Bi": 4.38, "O": 66.27, "Pb": 9.11, "Ta": 20.24}, "method": "One cell of this glass, which learned potentials quenched from the melt and DFT then relaxed. One cell's values scatter about the glass's. Springs kept the hot anions from pairing. So fast a quench leaves more disorder than a real glass has, and the composition may really crystallise or unmix. VASP then calculated the cells in r²SCAN+rVV10 at one k-point, without spin. A cell counts as relaxed if no force is over 0.15 eV/Å. A learned potential proposes how the ions follow a strain or a field, and directions in which it slides are pinned. That can leave one cell's modulus a fifth too high. The moduli are Voigt's averages, an upper bound. Neighbours are counted within 1.32 times the cation's usual distance to its three nearest anions, and their means are over the cations. The mean bond length averages each kind of bond's median. The formation energy is from the elements' crystals and molecules, whose runs had their own cutoff and k-meshes, with no correction. The electrons' responses are plain r²SCAN's. The spectrum is of independent electrons on a finer mesh, with the empty bands raised by HSE06's shift. Tauc's line is fitted where α is 30,000 to 200,000 per cm, and no gap is given where it ends well below the cells' lowest transitions. The index is at 633 nm, from ε∞ in a finite field, with that spectrum's dispersion.", "check_against_measurements": {"summary": "Against measurements on dense films and bulk glasses of oxides and oxynitrides, this method's mean error, and its root-mean-square error in a change, were: density 1% low and 5% (45 cases); Young's modulus 18% low and 21% (29 cases); index 1% high and 3% (34 cases); dielectric constant κ 3% low and 37% (76 cases); Tauc gap 13% low and 23% (31 cases, and 1 with no value). Over amorphous materials of all sorts, they were 1% high and 2% for 50 bond lengths, and 1% high and 13% for 53 coordination numbers. No formation energy or thermal conductivity was compared.", "properties": {"density": {"bar": "met", "least_change_taken_as_resolved": "12%"}, "Young's modulus": {"bar": "missed, with an error in a change of 21% (23% among films), against a bar of 11% and 64% for predicting no change", "least_change_taken_as_resolved": "26%"}, "refractive index": {"bar": "missed, with an error in a change of 4.1% among films, against a bar of 3.5% and 19% for predicting no change", "least_change_taken_as_resolved": "7%"}, "dielectric constant κ": {"bar": "missed, with an error in a change of 37% (45% among films), against a bar of 15% and 90% for predicting no change", "least_change_taken_as_resolved": "57%"}, "Tauc gap": {"bar": "missed, with an error in a change of 23%, against a bar of 9% and 39% for predicting no change", "least_change_taken_as_resolved": "26%"}, "mean bond length": {"bar": "missed, with an error in a change of 2.7% among films, against a bar of 2% and 22% for predicting no change", "least_change_taken_as_resolved": "4%"}, "mean coordination number": {"bar": "missed, with an error in a change of 13% (15% among films), against a bar of 10% and 69% for predicting no change", "least_change_taken_as_resolved": "17%"}}}, "atoms_in_the_cell": {"Bi": 4, "O": 65, "Pb": 9, "Ta": 20}, "density_g_per_cm3": 7.865, "youngs_modulus_gpa": 59.18, "mean_coordination": 5.879, "mean_bond_length_angstrom": 2.192, "formation_energy_ev_per_atom": -2.573, "static_dielectric_constant": 19.871, "refractive_index": 2.166, "tauc_gap_ev": 4.195, "bulk_modulus_gpa": 47.546, "shear_modulus_gpa": 22.893, "electronic_dielectric_constant": 4.467, "hse06_gap_between_levels_at_gamma_ev": 4.442, "failures": [], "structure_from_the_learned_potential": {"cubic_cell_side_angstrom": 11.65, "positions_angstrom": {"Bi": [[1.605, 9.53, 6.209], [4.783, 2.467, 10.616], [9.883, 4.21, 6.617], [1.884, 3.656, 4.587]], "O": [[8.334, 2.961, 8.334], [7.282, 0.171, 6.896], [8.17, 5.464, 1.373], [6.33, 1.914, 2.96], [8.504, 0.758, 9.47], [11.583, 5.683, 9.513], [6.491, 8.387, 8.354], [10.108, 6.276, 6.075], [10.84, 5.349, 1.534], [5.687, 0.916, 9.44], [11.587, 0.617, 2.628], [10.391, 8.439, 9.111], [8.81, 3.489, 10.872], [5.319, 9.389, 11.277], [3.779, 2.445, 4.244], [1.059, 6.985, 6.438], [3.044, 9.161, 4.697], [10.315, 1.131, 11.203], [0.732, 10.532, 11.543], [3.335, 5.256, 5.891], [4.933, 8.871, 2.813], [2.735, 4.66, 2.688], [6.137, 4.052, 9.874], [1.036, 11.63, 7.597], [0.717, 11.141, 5.025], [5.982, 2.848, 7.506], [4.164, 0.133, 1.371], [10.047, 7.024, 3.369], [10.237, 10.812, 6.983], [10.538, 1.763, 7.867], [0.736, 5.669, 4.014], [6.875, 9.959, 4.38], [11.561, 3.023, 9.845], [0.531, 3.269, 2.81], [9.798, 3.606, 4.585], [4.933, 9.782, 6.612], [3.97, 5.969, 0.711], [3.432, 7.627, 7.643], [2.671, 5.711, 9.244], [9.253, 6.514, 11.116], [5.442, 7.724, 5.249], [6.195, 4.127, 0.696], [8.05, 5.483, 9.162], [6.464, 6.68, 10.991], [8.196, 8.211, 1.865], [10.792, 8.036, 0.58], [1.44, 4.601, 0.009], [1.33, 4.333, 7.65], [5.335, 5.213, 3.249], [1.426, 6.997, 1.711], [10.121, 0.617, 4.684], [2.838, 2.964, 9.815], [4.564, 11.452, 4.031], [0.296, 9.602, 2.423], [7.835, 4.657, 6.362], [6.634, 10.603, 1.707], [0.265, 2.224, 5.358], [5.615, 5.877, 7.47], [0.046, 8.796, 4.887], [1.101, 7.912, 10.726], [2.958, 9.152, 0.993], [9.409, 9.672, 4.224], [9.343, 2.369, 2.336], [4.021, 2.702, 1.516], [9.305, 11.004, 2.149]], "Pb": [[3.45, 7.133, 3.42], [3.776, 7.331, 10.594], [10.948, 10.709, 9.272], [5.27, 4.044, 5.336], [7.331, 8.666, 10.417], [0.744, 1.078, 0.513], [8.285, 9.812, 6.459], [7.855, 3.931, 3.161], [8.325, 1.003, 0.821]], "Ta": [[1.061, 8.927, 0.778], [1.065, 5.165, 1.755], [4.605, 4.556, 1.683], [11.262, 6.935, 4.818], [11.02, 10.627, 3.706], [4.76, 9.994, 1.263], [11.335, 0.683, 6.539], [6.89, 4.556, 8.033], [1.405, 4.184, 9.678], [10.957, 7.204, 10.322], [7.074, 1.352, 8.245], [4.614, 1.392, 2.89], [7.499, 5.138, 11.088], [4.953, 9.74, 4.746], [5.238, 7.808, 7.127], [2.329, 5.944, 7.309], [10.742, 2.165, 3.61], [9.545, 6.778, 1.512], [7.997, 9.81, 2.799], [9.751, 2.309, 9.742]]}}, "structure_relaxed_by_dft": {"cubic_cell_side_angstrom": 11.583, "positions_angstrom": {"Bi": [[1.61, 9.443, 6.235], [4.768, 2.379, 10.626], [9.83, 4.205, 6.665], [1.844, 3.673, 4.599]], "O": [[8.275, 2.906, 8.309], [7.273, 0.07, 6.856], [8.065, 5.443, 1.351], [6.213, 2.028, 2.97], [8.514, 0.688, 9.406], [11.522, 5.632, 9.433], [6.472, 8.354, 8.344], [10.015, 6.285, 6.111], [10.75, 5.313, 1.485], [5.705, 0.82, 9.426], [11.564, 0.623, 2.634], [10.219, 8.365, 8.999], [8.73, 3.464, 10.831], [5.307, 9.299, 11.273], [3.613, 2.343, 4.169], [1.042, 6.959, 6.396], [3.025, 9.137, 4.675], [10.269, 1.125, 11.17], [0.754, 10.514, 11.465], [3.338, 5.242, 5.847], [4.967, 8.798, 2.812], [2.726, 4.679, 2.697], [6.08, 4.0, 9.795], [1.083, 11.552, 7.573], [0.744, 11.068, 5.006], [5.942, 2.752, 7.451], [4.139, 0.201, 1.209], [9.897, 6.934, 3.366], [10.213, 10.718, 6.951], [10.489, 1.763, 7.813], [0.681, 5.66, 3.969], [6.86, 9.986, 4.388], [11.507, 2.992, 9.799], [0.537, 3.266, 2.777], [9.828, 3.623, 4.611], [4.865, 9.75, 6.592], [4.024, 6.106, 0.862], [3.396, 7.623, 7.587], [2.688, 5.66, 9.194], [9.135, 6.478, 11.03], [5.499, 7.721, 5.239], [6.103, 4.104, 0.642], [8.015, 5.42, 9.061], [6.376, 6.63, 10.856], [8.123, 8.204, 1.808], [10.699, 7.983, 0.54], [1.468, 4.558, 11.58], [1.332, 4.294, 7.578], [5.368, 5.116, 3.285], [1.399, 6.958, 1.65], [10.057, 0.604, 4.665], [2.86, 2.908, 9.738], [4.531, 11.33, 3.839], [0.266, 9.526, 2.37], [7.757, 4.573, 6.289], [6.592, 10.641, 1.72], [0.309, 2.176, 5.322], [5.548, 5.846, 7.447], [0.052, 8.749, 4.832], [1.037, 7.933, 10.578], [2.934, 9.139, 1.059], [9.363, 9.574, 4.19], [9.27, 2.396, 2.358], [3.922, 2.742, 1.454], [9.274, 10.971, 2.153]], "Pb": [[3.336, 7.14, 3.322], [3.952, 7.278, 10.541], [10.85, 10.64, 9.257], [5.2, 3.856, 5.304], [7.357, 8.615, 10.397], [0.799, 1.109, 0.524], [8.305, 9.644, 6.432], [7.838, 4.022, 3.254], [8.261, 1.045, 0.835]], "Ta": [[1.055, 8.879, 0.728], [1.032, 5.111, 1.734], [4.579, 4.573, 1.715], [11.142, 6.908, 4.806], [10.979, 10.551, 3.687], [4.741, 9.973, 1.295], [11.318, 0.662, 6.503], [6.806, 4.498, 7.972], [1.438, 4.142, 9.603], [10.855, 7.158, 10.21], [7.048, 1.265, 8.193], [4.529, 1.393, 2.799], [7.451, 5.077, 10.998], [4.943, 9.675, 4.715], [5.221, 7.797, 7.105], [2.338, 5.926, 7.267], [10.68, 2.15, 3.599], [9.453, 6.756, 1.493], [7.951, 9.791, 2.793], [9.707, 2.281, 9.69]]}}, "run_times": ["melt and quench on the learned potential PET-MAD-S 1.6 (with VASP's single points, to correct its pressure), 6 runs (97 to 104 atoms): 4,137 to 7,930 s each on 4 vCPUs (AMD EPYC, Intel Xeon).", "r²SCAN+rVV10 relaxation in VASP, 6 runs (97 to 104 atoms): 530 to 2,831 s each on 16 vCPUs (AMD EPYC, Intel Xeon).", "r²SCAN response to a field in VASP, 4 runs (97 to 98 atoms): 1,590 to 2,750 s each on 16 vCPUs (AMD EPYC, Intel Xeon).", "r²SCAN response to a field in VASP (again, by damped steps, as the Born charges had missed their sum rule), 4 runs (97 to 98 atoms): 3,882 to 8,935 s each on 16 vCPUs (AMD EPYC).", "r²SCAN+rVV10 force constants in VASP, 4 runs (97 to 98 atoms): 856 to 1,604 s each on 16 vCPUs (AMD EPYC, Intel Xeon).", "r²SCAN+rVV10 elastic constants in VASP, 6 runs (97 to 104 atoms): 1,126 to 1,821 s each on 16 vCPUs (AMD EPYC).", "HSE06 levels in VASP, 4 runs (97 to 98 atoms): 338 to 464 s each on 16 vCPUs (AMD EPYC).", "r²SCAN optical spectrum in VASP, 4 runs (97 to 98 atoms): 1,024 to 1,396 s each on 16 vCPUs (AMD EPYC)."]}